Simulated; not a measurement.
{"formula": "CuAgIn2", "space_group": "Imm2", "property": "orbital make-up of the electronic states", "method": {"name": "r²SCAN, with Löwdin's projections of the states", "program": "our DFT code", "known_error": "In our tests on 61 crystals, our DFT code and VASP agreed within 0.05 eV on a centre and 1 point on a share nine times in ten, but another choice of orbitals often changes a share by 10 to 60% of itself, and typically moves a centre by 0.1 eV, or by 0.3 for an early metal's d and 0.7 for a metal's p."}, "notes": ["Our DFT code projects the states on free atoms' orbitals, made orthogonal by Löwdin's method, and our own script averages over energy, so counts and shares are approximate.", "A shell's centre is the mean energy of the middle 80% of its filled states, over all its element's atoms, and its marks are the means around their 10% and 90% points. Its count includes its share of the bonds, so a formally empty shell has one too.", "Energies are from the Fermi level, and states are counted down to −12 eV, or −17 for In 5s and In 5p. A shell may have gaps between its marks, so its centre is a mean and needn't be a level. Weight in a distant band can pull a mark far out, and the centre too.", "Densities of states are of both spins, and are converged to about 5%, except beside narrow peaks and in dips. Those at the Fermi level are averaged over about 0.1 eV, so beside a steep edge they take in its tail.", "The rest of the states lies in shells that aren't named, such as most elements' outer s, or in no orbital, as between the atoms. Most metals' empty p shells aren't projected on, so their neighbours' counts and shares take in part of that weight.", "These states are calculated without spin–orbit coupling, which would split In 5p."], "structure": {"cell": {"a": 2.927, "b": 4.432, "c": 12.117}, "sites": [["Cu", "2a", 0, 0, 0], ["Ag", "2b", 0, 0.5, 0.3033], ["In", "2a", 0, 0, 0.477], ["In", "2b", 0, 0.5, 0.6968]], "relaxed_in": "r²SCAN", "starting_structure": "a calculated one from the Alexandria database"}, "values": {"filled_shells": {"Cu 3d": {"electrons_per_atom": 9.7, "centre_eV": -3.47, "lower_mark_eV": -4.4, "upper_mark_eV": -2.7}, "Ag 4d": {"electrons_per_atom": 9.8, "centre_eV": -5.12, "lower_mark_eV": -6.0, "upper_mark_eV": -4.0}, "In 5s": {"electrons_per_atom": 1.2, "centre_eV": -5.78, "lower_mark_eV": -8.8, "upper_mark_eV": -1.4}, "In 5p": {"electrons_per_atom": 2.2, "centre_eV": -3.49, "lower_mark_eV": -7.5, "upper_mark_eV": -0.6}}, "states_at_the_fermi_level_per_eV_per_atom": 0.29, "mean_states_per_eV_per_atom_in_ranges_from_the_fermi_level": {"−1.5 to 0 eV": 0.32, "−0.3 to 0 eV": 0.28, "0 to 0.3 eV": 0.28, "0 to 1.5 eV": 0.3}, "shares_at_the_fermi_level_percent": {"In 5p": 56, "In 5s": 18, "Cu 3d": 7, "Ag 4d": 4, "the rest": 14}, "states_at_the_fermi_level_per_eV_per_atom_of_its_element": {"Cu 3d": 0.084, "Ag 4d": 0.043, "In 5s": 0.1, "In 5p": 0.32}}, "ground_state": {"method": "r²SCAN", "program": "our DFT code", "energy_above_hull_meV_per_atom": 88, "magnetic_order": "none"}, "notes_on_the_results": {"notes": ["Within 1.5 eV of the Fermi level the density of states, per eV and atom and averaged over about 0.1 eV, is highest (0.43) at −0.70 eV. Within 1.5 eV of the Fermi level it is lowest (0.26) at −1.20 eV."]}, "run_times": {"this_property": ["Our DFT code, r²SCAN single point with density of states (4 atoms, 12×12×12 k-mesh, 23×23×23 k-mesh for the density of states): 64 s on 16 vCPUs (Intel Xeon)."]}}